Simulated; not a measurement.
{"formula": "Mo6Fe3NiN2", "space_group": "P2_1", "property": "relaxed structure and formation energy", "method": {"name": "r²SCAN", "program": "dft", "known_error": "On magnetic metals in our tests, it missed measured formation enthalpies by 0.08 eV per atom and volumes by 2% on average. Its competing phases and elements may have used any of our builds. Put on one zero, their energies agreed within 0.13 meV per atom in nine of ten, but about one magnetic run in fifty ended in another state."}, "notes": ["A learned potential took the relaxation's first steps, and DFT finished it. No distortion of lower symmetry was looked for, except any that an order of spins or orbitals brings, so the crystal may be unstable against one.", "The hull is built from a list of measured and predicted phases of these elements, in the same method. Most of those were relaxed by a learned potential and then loosely by DFT, which in a few left the potential's cell as it was.", "In our tests the cohesive energies of 22 transition metals missed by 0.4 eV per atom on average, and a compound carries its elements' errors in proportion.", "The states at the Fermi level are averaged over about 0.1 eV.", "A label such as Mo1 counts that element's sites, in the structure's order.", "Our list of phases has no other structure of this formula, so none was compared.", "The relaxed crystal is itself among the listed phases, one from the Materials Project.", "r²SCAN can give a metal moments that are too large, or that the real one lacks, and can choose the wrong order."], "structure": {"cell": {"a": 6.684, "b": 6.667, "c": 6.701, "beta": 90.74}, "sites": [["Mo", "2a", 0.0468, 0, 0.0462], ["Mo", "2a", 0.1264, 0.3262, 0.2998], ["Mo", "2a", 0.202, 0.5799, 0.6234], ["Mo", "2a", 0.2936, 0.6745, 0.1257], ["Mo", "2a", 0.3784, 0.9188, 0.7949], ["Mo", "2a", 0.4553, 0.2522, 0.5475], ["Fe", "2a", 0.0718, 0.198, 0.6791], ["Fe", "2a", 0.3201, 0.3044, 0.9311], ["Fe", "2a", 0.4289, 0.0531, 0.1818], ["Ni", "2a", 0.1831, 0.9442, 0.4337], ["N", "2a", 0.125, 0.7513, 0.8717], ["N", "2a", 0.3744, 0.5025, 0.3758]], "relaxed_in": "r²SCAN", "before_relaxation": {"source": "a calculated one from the Materials Project", "space_group": "P2_1", "cell": {"a": 6.689, "b": 6.691, "c": 6.693, "beta": 90.24}, "sites": [["Mo", "2a", 0.0477, 0, 0.0483], ["Mo", "2a", 0.1242, 0.3275, 0.2988], ["Mo", "2a", 0.202, 0.5768, 0.6249], ["Mo", "2a", 0.2973, 0.6743, 0.126], ["Mo", "2a", 0.3754, 0.9225, 0.7985], ["Mo", "2a", 0.4509, 0.2488, 0.5464], ["Fe", "2a", 0.0713, 0.1957, 0.6831], ["Fe", "2a", 0.3197, 0.3064, 0.931], ["Fe", "2a", 0.4309, 0.0557, 0.1776], ["Ni", "2a", 0.1826, 0.9436, 0.432], ["N", "2a", 0.1251, 0.7503, 0.8743], ["N", "2a", 0.3754, 0.5005, 0.3753]]}}, "values": {"formation_energy_eV_per_atom": -0.17, "energy_above_hull_meV_per_atom": 39, "cohesive_energy_eV_per_atom": 5.34, "band_gap_eV": 0.0, "states_at_fermi_level_per_eV_per_atom": 0.56, "unenhanced_sommerfeld_coefficient_mJ_per_K2_per_mol_of_atoms": 1.33, "density_g_per_cm3": 9.23, "volume_Å3_per_atom": 12.44, "magnetic_order": "ferromagnetic", "kind_of_order_is_decided_in_this_method": true, "net_moment_μB_per_formula_unit": 7.9, "dimensions_of_bonding": 3, "is_polar": true, "nearest_neighbours_Å": {"Mo–N": 2.08, "Fe–Fe": 2.46, "Fe–Ni": 2.48}, "neighbours": {"Mo1, Mo4 and Mo5": "2 N at 2.09 to 2.11 Å (156 to 157° apart), 5 Fe at 2.71 to 2.91 Å, 1 Ni at 2.74 to 2.84 Å and 6 Mo at 2.77 to 2.85 Å", "Mo2, Mo3 and Mo6": "2 N at 2.08 to 2.10 Å (154 to 156° apart), 4 Fe at 2.71 to 2.86 Å, 2 Ni at 2.72 to 2.86 Å and 6 Mo at 2.78 to 2.84 Å", "Fe1": "1 Fe at 2.46 Å, 2 Ni at 2.48 Å and 9 Mo at 2.71 to 2.87 Å", "Fe2": "3 Fe (1 at 2.46 and 2 at 2.48 Å) and 9 Mo at 2.75 to 2.86 Å", "Fe3": "2 Fe at 2.48 Å, 1 Ni at 2.48 Å and 9 Mo at 2.71 to 2.91 Å", "Ni": "3 Fe at 2.48 Å and 9 Mo at 2.72 to 2.86 Å", "N1 and N2": "6 Mo at 2.08 to 2.11 Å"}, "lowest_mixture_of_other_formulas": [{"formula": "Mo", "share_of_atoms": 0.305}, {"formula": "Fe8Ni", "space_group": "I4/mmm", "share_of_atoms": 0.281, "formation_energy_eV_per_atom": -0.044, "structure_is_from": "Alexandria"}, {"formula": "Mo5N6", "space_group": "P6_3/mcm", "share_of_atoms": 0.258, "formation_energy_eV_per_atom": -0.595, "structure_is_by_analogy": true}, {"formula": "Mo3Ni2N", "space_group": "P4_132", "share_of_atoms": 0.156, "formation_energy_eV_per_atom": -0.274, "structure_is_from": "the Materials Project"}], "energy_above_that_mixture_meV_per_atom": 39}, "notes_on_the_results": {"notes": ["The formation energy is relative to bcc Mo, ferromagnetic bcc Fe, ferromagnetic fcc Ni and N₂ molecules."]}, "run_times": {"relaxation_and_ground_state": ["The learned potential PET-OMat, first guess at the structure, which DFT may not use (24 atoms): 8 s on 4 vCPUs (AMD EPYC).", "r²SCAN single point, 8 runs (spin-polarised): from 3 s (24 atoms, 36 k-points) to 7 s (48 atoms, 144 k-points) on one H100 GPU, summing to 43 s.", "r²SCAN single point, 20 runs (light settings): from 57 s (24 atoms, 108 k-points) to 13 min (48 atoms, 60 k-points, spin-polarised) on 4 vCPUs, summing to 1.8 h.", "r²SCAN single point, 14 runs (spin-polarised, light settings): from 20 s (24 atoms, 108 k-points) to 84 s (48 atoms, 60 k-points) on 16 vCPUs, summing to 11 min.", "r²SCAN relaxation (24 atoms, 128 k-points, spin-polarised, 6 steps): 8 s on one H100 GPU.", "r²SCAN relaxation, 3 runs (spin-polarised): from 1.8 min (48 atoms, 64 k-points, 7 steps) to 2.7 min (24 atoms, 128 k-points, 6 steps) on 16 vCPUs (AMD EPYC), summing to 6.6 min.", "r²SCAN single point with band energies (24 atoms, 288 k-points, bands at 236 k-points, spin-polarised): 2.7 min on 16 vCPUs (AMD EPYC).", "Together these used 13 vCPU-hours and 51 s of an H100."]}}